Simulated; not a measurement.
{"formula": "GaS", "space_group": "R-3m", "property": "point defect", "of": {"defect": "O on S's site"}, "method": {"name": "HSE06 supercell at one k-point, with the atoms held where r²SCAN+rVV10 left them after a search in PBEsol, and corrected for its size", "program": "VASP 6.6.1, with our DFT code for the band gap and the permittivities, and pydefect 0.10.1 for the correction", "known_error": "This sort of defect wasn't checked systematically, but donors' levels deeper than 0.1 eV were 0.3 eV from measured ones on average, and anion vacancies' 0.5 eV."}, "notes": ["Charges from +2 to −2 were calculated, in a supercell of 48 atoms whose images lie 10.8 Å apart. There, at one mean-value k-point, away from Γ, VASP relaxed 15 defect structures with PBEsol, and then, with r²SCAN+rVV10, the best at each charge that the defect held. A relaxation stops, often at its first step in the second functional, once it is predicted to gain under 4 meV more in the first or 8 meV in the second, and that gain is counted. One that runs out of steps may have up to 50 meV left. The size correction (after Kumagai and Oba) uses a static permittivity of 5.4 to 9.5 by axis.", "An electron that might trap itself beside it wasn't sought. Only the nearest neighbours are listed, so longer bonds may be left out.", "The remaining notes are on the crystal's structure and ground state.", "A real form can lie above another if it is made at high pressure or temperature. DFT can also misrank two forms, as r²SCAN puts rutile above anatase, and hcp Co above bcc.", "The gap in r²SCAN+rVV10 is typically 20 to 30% too narrow, by our tests."], "caution": "Some of these results are doubtful; see the notes after them.", "values": {"host_band_gap_eV": 2.42, "stable_charges": [0], "transition_levels": []}, "structure": {"cell": {"a": 3.588, "c": 23.256}, "sites": [["Ga", "6c", 0, 0, 0.0523], ["S", "6c", 0, 0, 0.2351]], "relaxed_in": "r²SCAN+rVV10", "starting_structure": "a calculated one from the Materials Project"}, "ground_state": {"method": "r²SCAN+rVV10", "program": "our DFT code", "energy_above_hull_meV_per_atom": 6, "magnetic_order": "none"}, "notes_on_the_results": {"notes": ["VASP then ran HSE06 on three of the defect's structures and on the perfect cell, with the atoms held. Those are the states that were stable in r²SCAN or might become so, and the hybrid hasn't tested any other charge. The valence-band top is the perfect cell's highest level, moved by r²SCAN's step from its k-point to the true top, and the gap of 2.4 eV is HSE06's by our DFT code.", "The defect is neutral at every Fermi level, with no level found in the gap. No positive state was found to be stable in the gap. No negative state was found to be stable in the gap (though the crossing (0/−1) lies only 0.16 eV inside the conduction band).", "Counting from the valence-band top, the study from r²SCAN+rVV10's energies, in the same gap, has no level in the gap.", "At a charge of 0, it has 3 Ga at 1.97 Å, where S had 3 Ga at 2.33 Å, and lies 0.6 Å off the site.", "HSE06 often makes so wide a gap too narrow, by a few tenths of an eV or, in the widest, by over 2 eV, so levels may lie further from one edge or both than is given, and one just inside the true gap may be missed.", "The remaining notes are on the crystal's structure and ground state.", "The crystal lies 6 meV per atom above another structure of this formula, a measured one (COD 9008966) in space group P6_3/mmc."]}, "run_times": {"this_property": ["Our DFT code, r²SCAN single point, 2 runs (4 atoms): 3 s (100 k-points) and 9 s (512 k-points) on 4 vCPUs (Intel Xeon).", "Our DFT code, r²SCAN single point with band energies, 3 runs (4 atoms): from 3 s (100 k-points, bands at 25 k-points) to 5 s (100 k-points, bands at 94 k-points) on 4 vCPUs, summing to 11 s.", "Our DFT code, HSE06 single point with band energies (4 atoms, 100 k-points, bands at 2 k-points): 8 s on 16 vCPUs (AMD EPYC).", "Our DFT code, r²SCAN DFPT Γ-point phonons, permittivity and Born charges with their ground state (4 atoms, 242 k-points, 512-point k-mesh for the density and further k-points of its own for the field's response): 44 s on 4 vCPUs (Intel Xeon 6975P-C).", "pydefect, finite-size charge corrections, 18 runs: 2 to 3 s each on 4 vCPUs (AMD EPYC), summing to 51 s.", "Its runs, timed or not, include those on the perfect crystal, and the semilocal search for the defect's structures."]}}